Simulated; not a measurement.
{"formula": "Y2MnPt3Al4", "space_group": "P-4m2", "property": "relaxed structure and formation energy", "method": {"name": "r²SCAN", "program": "dft", "known_error": "On magnetic metals in our tests, it missed measured formation enthalpies by 0.08 eV per atom and volumes by 2% on average. Its competing phases and elements may have used any of our builds. Put on one zero, their energies agreed within 0.13 meV per atom in nine of ten, but about one magnetic run in fifty ended in another state."}, "notes": ["A learned potential took the relaxation's first steps, and DFT finished it. No distortion of lower symmetry was looked for, except any that an order of spins or orbitals brings, so the crystal may be unstable against one.", "The values with spin–orbit coupling rest on a further run, with no atom moved and the spins started along c. All the others leave it out.", "The hull is built from a list of measured and predicted phases of these elements, in the same method. Most of those were relaxed by a learned potential and then loosely by DFT, which in a few left the potential's cell as it was.", "In our tests the cohesive energies of 22 transition metals missed by 0.4 eV per atom on average, and a compound carries its elements' errors in proportion.", "The states at the Fermi level are averaged over about 0.1 eV.", "A label such as Pt1 counts that element's sites, in the structure's order.", "Our list of phases has no other structure of this formula, so none was compared.", "r²SCAN can give a metal moments that are too large, or that the real one lacks, and can choose the wrong order."], "caution": "Some of these results are doubtful; see the notes after them.", "values": {"formation_energy_eV_per_atom": -1.026, "energy_above_hull_meV_per_atom": 35, "cohesive_energy_eV_per_atom": 5.31, "band_gap_eV": 0.0, "states_at_fermi_level_per_eV_per_atom": 0.52, "unenhanced_sommerfeld_coefficient_mJ_per_K2_per_mol_of_atoms": 1.23, "density_g_per_cm3": 8.38, "volume_Å3_per_atom": 18.36, "magnetic_order": "antiferromagnetic", "kind_of_order_is_decided_in_this_method": true, "net_moment_μB_per_formula_unit": 0.0, "formation_energy_with_spin_orbit_eV_per_atom": -1.021, "band_gap_with_spin_orbit_eV": 0.0, "states_at_fermi_level_with_spin_orbit_per_eV_per_atom": 0.51, "dimensions_of_bonding": 3, "is_polar": false, "nearest_neighbours_Å": {"Pt–Al": 2.47, "Mn–Al": 2.54, "Y–Al": 3.16}, "neighbours": {"Y": "8 Al (4 at 3.16 and 4 at 3.39 Å), 6 Pt (4 at 3.16 and 2 at 3.42 Å) and 2 Mn at 3.42 Å", "Mn": "4 Al at 2.54 Å, 4 Pt at 2.91 Å and 4 Y at 3.42 Å [distorted cuboctahedron]", "Pt1": "4 Al at 2.54 Å, 4 Mn at 2.91 Å and 4 Y at 3.42 Å [distorted cuboctahedron]", "Pt2": "5 Al (1 at 2.47 and 4 at 2.52 Å) and 4 Y at 3.16 Å", "Al1 and Al2": "4 Pt at 2.52 Å, 4 Al at 2.91 Å and 4 Y at 3.39 Å [distorted cuboctahedron]", "Al3": "3 Pt (1 at 2.47 and 2 at 2.54 Å), 2 Mn at 2.54 Å and 4 Y at 3.16 Å"}, "lowest_mixture_of_other_formulas": [{"formula": "Y3Pt5Al6", "space_group": "Immm", "share_of_atoms": 0.653, "formation_energy_eV_per_atom": -1.199, "structure_is_from": "our own calculations"}, {"formula": "YPtAl", "space_group": "Pnma", "share_of_atoms": 0.164, "formation_energy_eV_per_atom": -1.241, "structure_is_from": "the Materials Project"}, {"formula": "Mn3Al", "space_group": "I4/mmm", "share_of_atoms": 0.133, "formation_energy_eV_per_atom": -0.186, "structure_is_from": "our own calculations"}, {"formula": "Y4Pt9Al24", "space_group": "P-1", "share_of_atoms": 0.049, "formation_energy_eV_per_atom": -0.993, "structure_is_by_analogy": true}], "energy_above_that_mixture_meV_per_atom": 35}, "structure": {"cell": {"a": 4.113, "c": 10.853}, "sites": [["Y", "2g", 0, 0.5, 0.2517], ["Mn", "1a", 0, 0, 0], ["Pt", "1b", 0.5, 0.5, 0], ["Pt", "2g", 0, 0.5, 0.6343], ["Al", "1c", 0.5, 0.5, 0.5], ["Al", "1d", 0, 0, 0.5], ["Al", "2g", 0, 0.5, 0.862]], "relaxed_in": "r²SCAN", "before_relaxation": {"source": "a calculated one from the Alexandria database", "space_group": "P-4m2", "cell": {"a": 4.108, "c": 10.912}, "sites": [["Y", "2g", 0, 0.5, 0.2471], ["Mn", "1a", 0, 0, 0], ["Pt", "1b", 0.5, 0.5, 0], ["Pt", "2g", 0, 0.5, 0.6367], ["Al", "1c", 0.5, 0.5, 0.5], ["Al", "1d", 0, 0, 0.5], ["Al", "2g", 0, 0.5, 0.8655]]}}, "notes_on_the_results": {"notes": ["The formation energy is relative to hcp Y (ferromagnetic in r²SCAN, unlike the real metal; the moments lower that metal by about 40 meV per Y atom), antiferromagnetic δ-Mn (lower in r²SCAN than its usual form), fcc Pt and fcc Al.", "In its magnetic order, a distortion strains the crystal by up to 2.2% and shifts atoms by up to 0.04 Å, which is averaged out in the structure that is given."]}, "run_times": {"relaxation_and_ground_state": ["The learned potential PET-OMat, first guess at the structure, which DFT may not use (10 atoms): 7 s on 4 vCPUs (AMD EPYC).", "r²SCAN single point, 5 runs (10 atoms, spin-polarised): from 14 s (64 k-points) to 21 s (256 k-points, light settings) on 4 vCPUs (AMD EPYC), summing to 90 s.", "r²SCAN single point, 8 runs (spin-polarised): from 12 s (20 atoms, 100 k-points, light settings) to 69 s (20 atoms, 240 k-points) on 16 vCPUs (AMD EPYC), summing to 2.9 min.", "r²SCAN relaxation, 2 runs (spin-polarised): 17 s (10 atoms, 200 k-points, 5 steps) and 64 s (20 atoms, 120 k-points, 8 steps) on 16 vCPUs (AMD EPYC).", "r²SCAN single point with band energies (20 atoms, 240 k-points, bands at 147 k-points, spin-polarised): 85 s on 16 vCPUs (AMD EPYC).", "r²SCAN single point with density of states (20 atoms, 72 k-points, 576-point k-mesh for the density of states, spin-polarised): 44 s on 16 vCPUs (AMD EPYC).", "r²SCAN+SOC single point with density of states (20 atoms, 72 k-points, 576-point k-mesh for the density of states): 2.0 min on 16 vCPUs (AMD EPYC).", "Together these used 2.4 vCPU-hours."]}}